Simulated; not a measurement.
{"formula": "BiGaSe3", "space_group": "P2_1/m", "property": "lattice thermal conductivity", "of": {"temperature_K": 300}, "method": {"name": "harmonic phonons by finite displacements in r²SCAN+rVV10", "program": "Our DFT code for the forces and phonopy 4.13 for the interpolation, with our own scripts for the force constants and sums", "known_error": "In our tests of r²SCAN, 11 of 136 crystals with a measured structure had an imaginary mode, and in 7 crystals whose lowest mode was at 20i to 73i cm⁻¹, VASP's lay within 9 cm⁻¹ of it."}, "notes": ["Wavevectors q are in the reciprocal axes of the conventional cell.", "The vibrations are calculated without spin–orbit coupling, which can shift them with such heavy atoms.", "The remaining notes are on the crystal's structure and ground state.", "The ground state's two gaps alone don't show whether spin–orbit coupling has inverted the bands.", "Without spin–orbit coupling, the gap in r²SCAN+rVV10 of a compound of Pb, Bi or Po can be far wider than the real one, as it is in PbTe and Bi₂Te₃.", "With spin–orbit coupling a gap in r²SCAN+rVV10 is usually too narrow, unless the bands are inverted, so it needn't be nearer the real one than the gap without."], "caution": "The crystal's structure or ground state is in some doubt; see the notes after the results.", "values": {"conductivity_W_per_m_K": null}, "structure": {"cell": {"a": 7.664, "b": 3.89, "c": 10.045, "beta": 89.85}, "sites": [["Bi", "2e", 0.2114, 0.25, 0.0657], ["Ga", "2e", 0.4475, 0.25, 0.6215], ["Se", "2e", 0.01, 0.25, 0.8204], ["Se", "2e", 0.5048, 0.25, 0.8479], ["Se", "2e", 0.7086, 0.25, 0.4728]], "relaxed_in": "r²SCAN+rVV10", "starting_structure": "a calculated one from the Alexandria database"}, "ground_state": {"method": "r²SCAN+rVV10", "program": "our DFT code", "energy_above_hull_meV_per_atom": 102, "magnetic_order": "none"}, "notes_on_the_results": {"notes": ["No conductivity was calculated, since the Boltzmann equation needs every phonon to be real.", "There are imaginary modes at 2 of the 8 wavevectors that were calculated. The lowest calculated mode is 13i cm⁻¹ at q = (1/2, 0, 0). It has 56% of its kinetic energy on Bi and 44% on Se, and moves the atoms mostly along b. So the crystal would probably distort at 0 K, unless zero-point motion prevents it. Heat can make such a structure stable, which harmonic phonons can't show.", "The remaining notes are on the crystal's structure and ground state.", "Another structure of this formula, one from Alexandria in space group Ama2, lies 67 meV per atom below the crystal."]}, "run_times": {"this_property": ["Our DFT code, r²SCAN+rVV10 single point, 83 runs: from 11 s (10 atoms, 192 k-points) to 94 s (20 atoms, 96 k-points) on 16 vCPUs, summing to 53 min.", "Our DFT code, r²SCAN DFPT permittivity and Born charges with their ground state (10 atoms, 72 k-points, 576-point k-mesh for the density and further k-points of its own for the field's response): 3.6 min on 16 vCPUs (AMD EPYC).", "phonopy, phonon spectrum and thermal properties from given force constants (10 atoms): 2 s on 4 vCPUs (AMD EPYC).", "phonopy, phonon density of states from given force constants (10 atoms): 1 s on 4 vCPUs (AMD EPYC).", "Together these used 15 vCPU-hours."]}}